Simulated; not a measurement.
{"property": "hyperfine couplings of a paramagnetic defect, as ESR and ENDOR would see them", "host": "monoclinic HfO₂", "formula": "HfO2", "defect": "Au on a site of Hf", "symbol": "Au_Hf", "charge": -2, "spin_S": "1/2", "method": "Every coupling is calculated by DFT, and not measured, in the plane-wave PAW program VASP 6.6.1 (a patched build), with the tensors as in Szász, Hornos, Marsman and Gali (Phys. Rev. B 88, 075202). Each is under its method's name: the screened hybrid HSE06; DD-PBE0, an unscreened hybrid with a share of 1/ε∞ = 0.22 of exact exchange (with ε∞ from r²SCAN in our DFT code); the meta-GGA r²SCAN; or the GGA PBEsol. With less exact exchange a trapped carrier tends to spread further. The cell has 144 sites, on r²SCAN's lattice from our DFT code, with the Γ point alone, a cutoff of 400 eV and the PAW files Au, Hf_sv and O. The starting structure and the spin came from an earlier search over sites, shapes and spins, in r²SCAN and HSE06 in our DFT code. HSE06 relaxed it at that spin, aiming at forces under 0.05 eV/Å. Each method was then made self-consistent at that one structure and spin, from HSE06's orbitals. The contact term includes VASP's perturbative term for the core's polarisation at Au and O, which VASP finds with a GGA's potential in every method. It leaves out the frozen core's polarisation at Hf. No quadrupole coupling is given for Au and Hf, as the field gradient there depends too much on the PAW file or on spin–orbit coupling. The calculation is scalar-relativistic, with no spin–orbit coupling, and so has no g shift and no orbital term. It has no vibrations either. Nuclear spins, moments and abundances are from EasySpin's table, after Stone (IAEA INDC(NDS)-0658 and 0650).", "lab_check": "For transition-metal guests' own nuclei, the method missed its check against 28 measured couplings: HSE06's median error in a coupling's size was 39%, with 8 within 30%. DD-PBE0's was 39%, r²SCAN's 51% and PBEsol's 48%. Even the 16 d³ and d⁵ ions of V to Fe, which have little orbital moment, were all too small in size in HSE06, by 30 to 57%. The 5 d⁷ and d⁸ ions of Co, Ni and Cu, whose orbital term is left out, were all too large, by 15 to 216%. For nuclei other than transition-metal guests' own, the method passed its check against 73 measured couplings of 45 centres: HSE06's median error in a coupling's size was 7%, with 65 within 30%. DD-PBE0's was 7%, r²SCAN's 10% and PBEsol's 19%. HSE06's median error in 16 measured quadrupole couplings' sizes was 8%, and 58 of 71 centres had the point group of their source's model. Signs weren't checked, and many of the measured values were read from abstracts or from others' tables. Another 8 measured centres have no finished calculation.", "known_error": "In tests in HSE06 on a few centres, the largest coupling of the atom with the most spin changed by up to 7% in a cell twice as large (5 centres, in SiC, AlN, Si₃N₄ and HfO₂), by up to 3% with a higher cutoff and finer grids (9 centres), and by under 1% when relaxed further (10). In the first two of those tests, weaker couplings changed by up to 11% and 6%. All of those were at the Γ point. For five more centres in smaller cells of InGaZnO₄, In₂O₃ and ZnO, three of them at a mean-value point, the higher cutoff and finer grids changed none by over 4%. In narrower gaps the spin reaches further, and the errors are larger: for Se⁺ in Si, in PBEsol, 512 sites on a mesh changed the nearest Si's coupling by about 20%, and a weaker one by over a factor of two. Each PAW file was tested on a few small radicals or free ions, against all-electron X2C in PySCF in the same functional, with the coupling's operator by our own code. Each isotope below has VASP's error in a for the worst test with s-like spin, and for the worst with pure p or d spin, whose a comes from polarisation alone, where there was such a test. Those errors are percentages of the all-electron HSE06 value, and a positive one lies on the side away from zero. With p or d spin, much of r²SCAN's and PBEsol's difference from HSE06 in a is this error in the core's treatment, so b and the atoms' spins compare the functionals more fairly. The field gradients weren't tested in that way. Quadrupole couplings of B, Zn, Ga, Ge and In may be somewhat off. Searching 47 defects again, with three times the random moves, found a state that was over 0.1 eV lower at 5 of their 154 stable charges (3%), all in oxides.", "definitions": "Couplings are for H = S·A·I, with the state's whole spin S, and include the sign of the isotope's magnetic moment. The isotropic part a is the contact term. The axial part b is half of the dipolar principal value of largest size, so an axial tensor has a + 2b along its axis and a − b across it. At g = 2, 28.0 MHz splits a line by 1 mT. Vzz is the electric field gradient's principal value of largest size, and η is |Vxx − Vyy|/|Vzz|. In the methods other than HSE06, b and Vzz are from the principal values whose axes lie nearest to HSE06's. An atom's spin is the net spin, in electrons, of all the space that is nearer to it than to any other atom, so a vacancy's is shared among its neighbours. The parts by angular momentum are those within its PAW sphere, which misses much of a diffuse orbital and can take in some of a neighbour's. Places are in Å from the defect's middle. They and the axes are in the Cartesian frame of the primitive cell below. A small v is a vacancy.", "notes": ["Spin lies in the d shell of Au. Except in high-spin d⁵ and octahedral d³, the missing orbital term can change its couplings by up to a factor of three, or even their sign."], "structure_in_HSE06": {"in_words": "One Au lies 0.67 Å from a 7-fold site of Hf, with 4 O at 2.06 to 2.23 Å.", "atoms_as_element_x_y_z_spin": ["Au 0.00 0.00 0.00 0.55", "O -0.86 1.87 0.06 0.09", "O -1.58 -1.01 -0.89 0.11", "O 1.05 -1.56 0.92 0.07", "O 1.51 1.19 1.13 0.12", "O -0.46 0.73 -2.72 0.00", "O 1.52 -1.62 -1.86 0.00", "O 2.05 1.32 -1.72 0.00"]}, "spin_on_all_atoms_by_element": {"HSE06": {"Au": 0.55, "Hf": 0.02, "O": 0.43}, "DD-PBE0": {"Au": 0.55, "Hf": 0.02, "O": 0.43}, "r²SCAN": {"Au": 0.52, "Hf": 0.03, "O": 0.45}, "PBEsol": {"Au": 0.49, "Hf": 0.04, "O": 0.47}}, "isotopes": {"¹⁹⁷Au": {"I": "3/2", "γ/2π_MHz/T": 0.741, "Q_barn": 0.547, "natural_abundance_percent": 100.0, "tests_on_radicals": {"with pure d spin": {"all_electron_a_in_HSE06_MHz": -179, "VASP's_error_percent": {"HSE06": -9, "PBEsol": 14}}, "with s-like spin": {"all_electron_a_in_HSE06_MHz": 2786, "VASP's_error_percent": {"HSE06": 5, "r²SCAN": 8, "PBEsol": 12}}, "VASP's_error_in_b_in_HSE06_percent": 25}}, "¹⁷O": {"I": "5/2", "γ/2π_MHz/T": -5.774, "Q_barn": -0.0256, "natural_abundance_percent": 0.038, "tests_on_radicals": {"with s-like spin": {"all_electron_a_in_HSE06_MHz": -275, "VASP's_error_percent": {"HSE06": 3, "r²SCAN": 15, "PBEsol": 6}}, "with pure p spin": {"all_electron_a_in_HSE06_MHz": -58.8, "VASP's_error_percent": {"HSE06": 5, "r²SCAN": 69, "PBEsol": 19}}, "VASP's_error_in_b_in_HSE06_percent": 2}}, "¹⁷⁷Hf": {"I": "7/2", "γ/2π_MHz/T": 1.728, "Q_barn": 3.37, "natural_abundance_percent": 18.6, "tests_on_radicals": {"with pure d spin": "none", "with s-like spin": {"all_electron_a_in_HSE06_MHz": 511, "VASP's_error_percent": {"HSE06": 10, "r²SCAN": 10, "PBEsol": 12}}, "VASP's_error_in_b_in_HSE06_percent": -7}}}, "about_the_shells": "No symmetry was imposed on the runs. The approximate point group has those of the crystal's operations that keep the nearby atoms within 0.07 Å (0.2 Å in a flexible network, if its bonds match), and the main spins and their couplings within 15%, in HSE06 or on a mesh if one was run. Spins and tensors are averaged over it, since the supercell and its k-point often have less symmetry than the defect. Where they split like nuclei by more than that, the group found is too low. A shell is the nuclei of one element that lie about as far from the defect's middle and whose principal values match within about 5% of the largest, by symmetry or by chance. Its values are their mean, and its place, neighbours and axis are those of one of them. Only the defect's own atoms, those with the most spin and the most strongly coupled are given, and none that lies nearly as close to the defect's image in the next cell. The values are for one frozen structure, whose spin can be gathered on fewer atoms than ESR finds. A real centre that hops or tunnels between like distortions shows their average, and one on another of the host's sites may differ.", "approximate_point_group": "C1", "shells": [{"nucleus": "¹⁹⁷Au", "count": 1, "role": "the defect's own and the one with the most spin in HSE06", "place_Å": "0.00 0.00 0.00", "neighbours": "4 O at 2.06 to 2.23 Å", "spin_on_each_atom": {"HSE06": 0.553, "DD-PBE0": 0.548, "r²SCAN": 0.522, "PBEsol": 0.486}, "spin_in_its_sphere_in_HSE06": {"s": -0.015, "p": -0.003, "d": 0.569}, "isotropic_a_MHz": {"HSE06": -200, "DD-PBE0": -193, "r²SCAN": -191, "PBEsol": -124}, "core's_part_of_a_in_HSE06_MHz": -101, "axial_b_MHz": {"HSE06": -25.9, "DD-PBE0": -25.6, "r²SCAN": -24.2, "PBEsol": -23.0}, "principal_values_in_HSE06_MHz": [-252, -179, -169], "axis_of_b_in_HSE06": "-0.48 -0.06 0.88"}, {"nucleus": "¹⁷O", "count": 1, "place_Å": "1.51 1.19 1.13", "from_the_nearest_atom_with_the_most_spin_Å": 2.23, "neighbours": "3 Hf at 2.13 to 2.18 Å and 1 Au at 2.23 Å", "spin_on_each_atom": {"HSE06": 0.122, "DD-PBE0": 0.122, "r²SCAN": 0.124, "PBEsol": 0.127}, "spin_in_its_sphere_in_HSE06": {"s": 0.009, "p": 0.102}, "isotropic_a_MHz": {"HSE06": -70.9, "DD-PBE0": -70.1, "r²SCAN": -75.3, "PBEsol": -64.6}, "core's_part_of_a_in_HSE06_MHz": 16.7, "axial_b_MHz": {"HSE06": -20.6, "DD-PBE0": -20.6, "r²SCAN": -20.6, "PBEsol": -20.0}, "principal_values_in_HSE06_MHz": [-112, -50.4, -50.2], "axis_of_b_in_HSE06": "0.66 0.53 0.54", "quadrupole_coupling_eQVzz/h_MHz": {"HSE06": -2.37, "DD-PBE0": -2.38, "r²SCAN": -2.42, "PBEsol": -2.6}, "η_in_HSE06": 0.4}, {"nucleus": "¹⁷O", "count": 1, "place_Å": "-1.58 -1.01 -0.89", "from_the_nearest_atom_with_the_most_spin_Å": 2.08, "neighbours": "2 Hf at 1.99 to 2.06 Å and 1 Au at 2.08 Å", "spin_on_each_atom": {"HSE06": 0.112, "DD-PBE0": 0.112, "r²SCAN": 0.117, "PBEsol": 0.117}, "spin_in_its_sphere_in_HSE06": {"s": 0.009, "p": 0.092}, "isotropic_a_MHz": {"HSE06": -74.1, "DD-PBE0": -72.8, "r²SCAN": -76.4, "PBEsol": -62.7}, "core's_part_of_a_in_HSE06_MHz": 14.8, "axial_b_MHz": {"HSE06": -18.4, "DD-PBE0": -18.4, "r²SCAN": -18.9, "PBEsol": -18.1}, "principal_values_in_HSE06_MHz": [-111, -56.1, -55.4], "axis_of_b_in_HSE06": "0.80 0.43 0.42", "quadrupole_coupling_eQVzz/h_MHz": {"HSE06": -3.61, "DD-PBE0": -3.61, "r²SCAN": -3.65, "PBEsol": -3.81}, "η_in_HSE06": 0.28}, {"nucleus": "¹⁷O", "count": 1, "place_Å": "-0.86 1.87 0.06", "from_the_nearest_atom_with_the_most_spin_Å": 2.06, "neighbours": "2 Hf at 1.98 to 2.10 Å and 1 Au at 2.06 Å", "spin_on_each_atom": {"HSE06": 0.093, "DD-PBE0": 0.093, "r²SCAN": 0.096, "PBEsol": 0.096}, "spin_in_its_sphere_in_HSE06": {"s": 0.007, "p": 0.076}, "isotropic_a_MHz": {"HSE06": -60.5, "DD-PBE0": -59.6, "r²SCAN": -62.3, "PBEsol": -53.0}, "core's_part_of_a_in_HSE06_MHz": 12.2, "axial_b_MHz": {"HSE06": -15.4, "DD-PBE0": -15.4, "r²SCAN": -15.6, "PBEsol": -14.8}, "principal_values_in_HSE06_MHz": [-91.4, -45.1, -44.9], "axis_of_b_in_HSE06": "-0.31 0.92 0.24", "quadrupole_coupling_eQVzz/h_MHz": {"HSE06": -3.95, "DD-PBE0": -3.96, "r²SCAN": -3.97, "PBEsol": -4.13}, "η_in_HSE06": 0.37}, {"nucleus": "¹⁷O", "count": 1, "place_Å": "1.05 -1.56 0.92", "from_the_nearest_atom_with_the_most_spin_Å": 2.09, "neighbours": "3 Hf at 2.08 to 2.22 Å and 1 Au at 2.09 Å", "spin_on_each_atom": {"HSE06": 0.074, "DD-PBE0": 0.074, "r²SCAN": 0.077, "PBEsol": 0.079}, "spin_in_its_sphere_in_HSE06": {"s": 0.006, "p": 0.06}, "isotropic_a_MHz": {"HSE06": -48.5, "DD-PBE0": -47.9, "r²SCAN": -50.3, "PBEsol": -43.3}, "core's_part_of_a_in_HSE06_MHz": 9.68, "axial_b_MHz": {"HSE06": -12.5, "DD-PBE0": -12.6, "r²SCAN": -12.8, "PBEsol": -12.5}, "principal_values_in_HSE06_MHz": [-73.6, -36.1, -35.9], "axis_of_b_in_HSE06": "-0.55 0.59 -0.59", "quadrupole_coupling_eQVzz/h_MHz": {"HSE06": -2.56, "DD-PBE0": -2.58, "r²SCAN": -2.66, "PBEsol": -2.85}, "η_in_HSE06": 0.12}, {"nucleus": "¹⁷⁷Hf", "count": 1, "place_Å": "-2.63 -2.53 -0.15", "from_the_nearest_atom_with_the_most_spin_Å": 3.66, "neighbours": "7 O at 1.99 to 2.27 Å", "spin_on_each_atom": {"HSE06": 0.005, "DD-PBE0": 0.006, "r²SCAN": 0.007, "PBEsol": 0.008}, "spin_in_its_sphere_in_HSE06": {"d": 0.005}, "isotropic_a_MHz": {"HSE06": 8.51, "DD-PBE0": 8.84, "r²SCAN": 8.78, "PBEsol": 10.9}, "axial_b_MHz": {"HSE06": 0.74, "DD-PBE0": 0.75, "r²SCAN": 0.76, "PBEsol": 0.85}, "principal_values_in_HSE06_MHz": [9.98, 8.12, 7.43], "axis_of_b_in_HSE06": "-0.48 -0.58 0.66"}, {"nucleus": "¹⁷O", "count": 1, "place_Å": "-3.81 -1.48 -1.79", "from_the_nearest_atom_with_the_most_spin_Å": 4.47, "neighbours": "4 Hf at 2.10 to 2.29 Å", "spin_on_each_atom": {"HSE06": 0.01, "DD-PBE0": 0.01, "r²SCAN": 0.012, "PBEsol": 0.014}, "spin_in_its_sphere_in_HSE06": {"s": 0.001, "p": 0.008}, "isotropic_a_MHz": {"HSE06": -5.4, "DD-PBE0": -5.42, "r²SCAN": -6.63, "PBEsol": -5.95}, "core's_part_of_a_in_HSE06_MHz": 1.24, "axial_b_MHz": {"HSE06": -1.68, "DD-PBE0": -1.71, "r²SCAN": -1.99, "PBEsol": -2.17}, "principal_values_in_HSE06_MHz": [-8.75, -3.74, -3.69], "axis_of_b_in_HSE06": "0.96 0.10 0.25", "quadrupole_coupling_eQVzz/h_MHz": {"HSE06": -0.69, "DD-PBE0": -0.69, "r²SCAN": -0.68, "PBEsol": -0.66}, "η_in_HSE06": 0.34}, {"nucleus": "¹⁷⁷Hf", "count": 1, "place_Å": "-0.17 2.28 2.00", "from_the_nearest_atom_with_the_most_spin_Å": 3.04, "neighbours": "7 O at 2.05 to 2.29 Å", "spin_on_each_atom": {"HSE06": -0.001, "DD-PBE0": -0.001, "r²SCAN": 0.0, "PBEsol": 0.001}, "spin_in_its_sphere_in_HSE06": {"d": -0.001}, "isotropic_a_MHz": {"HSE06": -5.31, "DD-PBE0": -5.2, "r²SCAN": -5.92, "PBEsol": -5.0}, "axial_b_MHz": {"HSE06": -0.24, "DD-PBE0": -0.24, "r²SCAN": -0.24, "PBEsol": -0.25}, "principal_values_in_HSE06_MHz": [-5.79, -5.27, -4.87]}], "agreement_between_methods": {"about": "Each is against HSE06. The overlap is 1 − Σ|s − s′|/Σ(|s| + |s′|) over all atoms, and is 1 where their spins are the same. The counts and the mean are over the shells above that have a principal value of 5 MHz or more in HSE06, and the mean is of the changes' sizes, in the principal value whose axis lies nearest to that of HSE06's largest. DD-PBE0 has nearly HSE06's share of exact exchange in this host, so their agreement is little test.", "DD-PBE0": {"overlap_of_the_atoms'_spins": 1.0, "shells_with_the_same_sign_of_a": "8 of 8", "same_strongest_shell": true, "mean_change_in_the_largest_principal_value_percent": 2}, "r²SCAN": {"overlap_of_the_atoms'_spins": 0.97, "shells_with_the_same_sign_of_a": "8 of 8", "same_strongest_shell": true, "mean_change_in_the_largest_principal_value_percent": 6}, "PBEsol": {"overlap_of_the_atoms'_spins": 0.93, "shells_with_the_same_sign_of_a": "8 of 8", "same_strongest_shell": true, "mean_change_in_the_largest_principal_value_percent": 14}}, "host_crystal": {"space_group": "P2_1/c", "primitive_cell_Å": ["5.1136 0.0000 -0.0068", "0.0000 5.1816 0.0000", "-0.8647 0.0000 5.2237"], "supercell_matrix": [[-1, 2, -1], [1, 2, 1], [2, -1, -1]], "nearest_image_Å": 12.4}, "run_times": ["a rough start in PBEsol or PBEsol+U, an HSE06 relaxation, and the couplings in HSE06 and then in the three other methods, in VASP (144 atoms): 6,358 s on 16 vCPUs (Intel Xeon)."]}